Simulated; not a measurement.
{"property": "adsorption energy", "adsorbate": "W(NtBu)2(NMe2)2", "adsorbate_name": "bis(tert-butylimido)bis(dimethylamido)tungsten", "adsorbate_formula": "C12H30N4W", "surface": "a free monolayer of WSe₂", "series": ["Adsorption of compounds of W on a free monolayer of WSe₂, changing the ligands", "Adsorption of W(NtBu)2(NMe2)2 on layered materials, changing the material"], "definition": "The energy of the slab with one adsorbate, less those of the relaxed clean slab and the free adsorbate, so that a negative one means binding. It has no zero-point, thermal or spin–orbit term.", "method": "Plane-wave PAW DFT, with a dipole correction and Gaussian smearing of 0.01 eV, extrapolated to none. r²SCAN+rVV10 relaxed the slabs at a cutoff of 570 eV with a shifted 2×2 mesh. rev-vdW-DF2, RPBE-D3, HSE06-D3 and ωB97M-V are self-consistent single points on those structures, at 510 eV (570 for ωB97M-V). D3 is the dftd3 library's, with zero damping for RPBE and Becke–Johnson damping for HSE06. The free adsorbate is in a box, at Γ, relaxed from a conformer that the learned potential OrbMol chose. The DFT code's cutoffs are the middle of a smooth edge, and its single points have its search for lower electronic states. The slab's runs have no spin, and that with the adsorbate was tested for a magnetic state.", "slab": "The sheet has the bulk crystal's lattice, and one atom is held so that it can't drift. Its cell has 32 Se and 16 W, and one adsorbate on one side, which is 0.66 per nm².", "search": "The learned potential PET-MAD with D3 and another learned potential proposed poses from 240 starts and 48 further moves. DFT took a few steps in 10 trials, and went on to relax 4. The search was for the whole molecule, and didn't look for its reactions, whose products may lie much lower. Starts were put in contact, so a barrier may lie between the gas and a structure here.", "known_errors": "Against 9 measured energies of hydrocarbons, N₂ and CO on graphite or graphene, r²SCAN+rVV10 passed our check. It missed them by 0.01 eV on average (3% of their mean), and changes between like cases by 0.02 eV (7%). The other methods' errors in the energies were 6% in rev-vdW-DF2 and 6% in RPBE-D3. None of those adsorbates had W, so this case counts as unchecked. In 76 adsorptions of molecules on silicon and, less often, its oxide and nitride, mostly weak ones, the mean differences from our values corrected to CCSD(T) were 8% (0.05 eV) for r²SCAN+rVV10, 10% for rev-vdW-DF2, 12% for ωB97M-V, 15% for RPBE-D3 and 17% for HSE06-D3. In 70 random cases, two searches that were at least as thorough as this one differed by over 0.05 eV in five (by up to 1.2 eV, or about 50%), and in a sixth only one of them found a minimum with the molecule whole. So a lower structure is missed in a few per cent or more. In 25 cases, 1.3 to 2 times the area moved the energy by 0.02 eV on average (1%), and 0.19 at most. In 27 cases on nine crystalline faces, a slab half as thick again moved it by 0.01 eV on average (1%) and 0.08 at most, but on rutile TiO₂(110) the thickness moved it by up to 0.3 eV (12%).", "adsorption_energy_eV": {"r²SCAN+rVV10": -0.83, "rev-vdW-DF2": -0.75, "RPBE-D3": -1.0, "HSE06-D3": -1.3, "ωB97M-V": -1.01}, "agreement": "The 5 functionals agree on the sign. They span 0.55 eV, or 66% of r²SCAN+rVV10's value.", "log10_of_the_desorption_rate_per_s": {"about": "Only an estimate, which takes the binding energy for the barrier. Its prefactor of 1e16 per second is assumed, and could be off by two or three powers of ten. Each 0.1 eV of error in the energy is about another, and r²SCAN+rVV10 mostly binds too strongly, so the true rate is probably higher, and may lie outside the range. A reaction may come first.", "150 °C": {"r²SCAN+rVV10": 6, "range_over_the_functionals": [1, 7]}, "300 °C": {"r²SCAN+rVV10": 9, "range_over_the_functionals": [5, 9]}}, "in_r²SCAN+rVV10": {"geometry": {"about": "A bond here is a distance within 0.4 Å of the sum of two covalent radii, or 0.3 Å with H.", "binding": "No atom of it is within bonding distance of the surface, and it has no ordinary hydrogen bond.", "pair_that_comes_nearest_to_a_bond_ang": {"adsorbate H to surface Se": 2.93}, "height_of_its_lowest_C_over_the_outermost_Se_ang": 3.41, "largest_move_in_the_slab_but_for_H_ang": {"Se": 0.01}, "shortest_distance_to_its_periodic_images_ang": 4.45}, "parts_of_the_energy_eV": {"straining_the_slab": 0.0, "straining_the_adsorbate": 0.01, "between_its_periodic_images_without_the_slab": -0.02, "joining_the_two_in_those_shapes": -0.82}, "rVV10's_term_within_the_whole_eV": -0.7, "bader_charges_e": {"net_on_the_adsorbate's_atoms": -0.02}, "dipole_of_the_free_adsorbate_debye": 0.48, "shift_of_the_vacuum_level_on_adsorption_eV": -0.19, "other_relaxed_structures": [{"binding": "No atom of it is within bonding distance of the surface, and it has no ordinary hydrogen bond.", "energy_from_the_same_zero_eV": -0.8}], "structure": {"about": "In Å, from the slab's nearest atom, with z along the outward normal.", "cell_ang": [[13.2, 0.0, 0.0], [-6.6, 11.431, 0.0], [0.0, 0.0, 27.0]], "adsorbate": ["W -1.96 1.06 5.03", "C -1.38 -2.85 5.54", "C -1.61 -2.01 4.28", "C -2.79 -2.58 3.48", "C -0.34 -2.01 3.42", "N -1.95 -0.67 4.67", "H -2.28 -2.86 6.16", "H -0.56 -2.43 6.13", "H -1.13 -3.88 5.27", "H -2.99 -1.96 2.61", "H -2.58 -3.60 3.14", "H -3.69 -2.60 4.11", "H 0.50 -1.62 3.99", "H -0.48 -1.37 2.54", "H -0.10 -3.02 3.08", "C 1.52 1.42 3.50", "C 0.77 2.50 4.29", "C 1.57 2.87 5.55", "C 0.57 3.75 3.43", "N -0.52 2.02 4.69", "H 1.69 0.54 4.12", "H 0.93 1.12 2.63", "H 2.49 1.79 3.15", "H 1.06 3.64 6.12", "H 1.70 1.99 6.18", "H 2.56 3.24 5.27", "H -0.04 3.50 2.55", "H 1.53 4.15 3.08", "H 0.05 4.52 4.00", "C -3.48 3.25 3.61", "N -3.43 1.85 3.98", "C -4.60 1.13 3.54", "H -4.36 3.74 4.05", "H -2.59 3.77 3.95", "H -3.55 3.36 2.52", "H -5.51 1.53 4.01", "H -4.52 0.07 3.79", "H -4.73 1.22 2.45", "C -3.03 0.24 7.73", "N -2.30 1.22 6.96", "C -1.87 2.33 7.78", "H -3.32 -0.61 7.11", "H -3.94 0.67 8.17", "H -2.42 -0.14 8.57", "H -1.29 3.04 7.19", "H -1.24 1.98 8.61", "H -2.73 2.86 8.21"], "nearest_atoms_of_the_slab": ["Se 0.00 0.00 0.00", "Se -4.96 2.86 0.00", "Se -1.65 -2.86 0.00", "Se -1.65 2.85 0.01", "Se -3.29 0.00 0.01", "Se 1.66 2.85 0.00", "Se -6.60 0.00 0.01", "Se 0.00 5.71 0.02", "Se -4.95 -2.86 0.01", "Se -3.30 5.71 0.01", "Se 1.65 -2.86 0.01", "Se 3.30 0.00 0.01", "Se -3.30 -5.72 0.01"]}}, "orbital_levels_from_the_vacuum_eV": {"about": "A thin slab's edges differ from a thick crystal's, and may be those of either face. An empty level within 1.2 eV of the vacuum is left out.", "r²SCAN+rVV10": {"clean_slab_over_the_whole_zone": {"highest_filled": -5.35, "lowest_empty": -3.65}, "free_adsorbate": {"highest_filled": -4.67}, "clean_slab_on_the_mesh": {"highest_filled": -5.4, "lowest_empty": -3.58}, "with_the_adsorbate_on_the_mesh": {"highest_filled": -4.66, "lowest_empty": -3.38, "shares_of_those_on_the_adsorbate": [0.99, 0.0]}}, "HSE06": {"clean_slab_over_the_whole_zone": {"highest_filled": -5.48, "lowest_empty": -3.44}, "free_adsorbate": {"highest_filled": -5.24}, "clean_slab_on_the_mesh": {"highest_filled": -5.54, "lowest_empty": -3.36}, "with_the_adsorbate_on_the_mesh": {"highest_filled": -5.21, "lowest_empty": -3.21, "shares_of_those_on_the_adsorbate": [0.98, 0.0]}}}, "runs_below": "They are those on the slab with its adsorbate, and any that ran out of memory. The references' had like inputs, and are left out with their warnings. The first steps were stopped after six on purpose, which the DFT code can call a failure.", "run_times": ["relaxations with a learned potential, and not DFT (95 atoms): 64 s on one shared H100.", "search for poses with the learned potential PET-MAD-S 1.6.0 and D3 (95 atoms): 1,556 s on 16 vCPUs (Intel Xeon).", "r²SCAN+rVV10 first steps from several poses in the DFT code, 3 runs (95 atoms): 463 to 1,193 s each on 8 vCPUs (AMD EPYC, Intel Xeon).", "r²SCAN+rVV10 relaxation, 3 runs (95 atoms): 85 to 825 s each on 8 vCPUs (AMD EPYC, Intel Xeon).", "r²SCAN+rVV10 single point, 2 runs (95 atoms): 774 to 2,104 s each on 16 vCPUs (Intel Xeon).", "rev-vdW-DF2 and RPBE single points (95 atoms): 87 s on 8 vCPUs (AMD EPYC).", "run in the DFT code that needed more memory, 2 runs: 819 to 1,255 s each on 8 vCPUs (AMD EPYC).", "HSE06 single point (95 atoms): 849 s on 16 vCPUs (Intel Xeon).", "run in the DFT code that needed more memory: 7,278 s on 16 vCPUs (Intel Xeon).", "ωB97M-V single point (95 atoms): 2,670 s on 32 vCPUs (AMD EPYC)."]}